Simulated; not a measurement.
{"formula": "ErFe4B", "space_group": "P6/mmm", "property": "Bader charges", "method": {"name": "r²SCAN, with Bader's analysis of the density", "program": "our DFT code", "known_error": "In our tests on ten compounds of lanthanides with 4f in the core, our DFT code's charge on the lanthanide was 0.03 to 0.08 e higher than VASP's, and no other element's differed by more."}, "notes": ["Sites are numbered by element in the order of the structure's list, and are given only where an element's atoms differ by 0.05 e or more.", "A Bader charge is not an oxidation state: in a salt it's usually smaller, and in an alloy it also counts how the atoms share the space.", "Our own script averages the atoms' charges, and gives any maximum of the density on a bond between two like atoms of a non-metal or metalloid to those atoms.", "Electrons between the atoms, as in an electride, count as an atom's unless the density has a maximum there.", "The remaining notes are on the crystal's structure and ground state.", "Er is calculated as trivalent, with its 4f electrons held in the core, so their moment and levels are left out. Its PAW file is pslibrary's, regenerated with an added f projector that was set by agreement with VASP.", "r²SCAN puts the magnetic metals Cr, Fe and Co too low in energy beside many of their compounds, so one that has been made can seem unstable, most of all where that element is among its competing phases.", "r²SCAN can give a metal moments that are too large, or that the real one lacks, and can choose the wrong order."], "structure": {"cell": {"a": 5.037, "c": 7.04}, "sites": [["Er", "1a", 0, 0, 0], ["Er", "1b", 0, 0, 0.5], ["Fe", "2c", "1/3", "2/3", 0], ["Fe", "6i", 0.5, 0, 0.285], ["B", "2d", "1/3", "2/3", 0.5]], "relaxed_in": "r²SCAN", "starting_structure": "a measured one from the Crystallography Open Database"}, "values": {"mean_charges_e": {"Er": 1.54, "Fe": -0.17, "B": -0.85}, "charges_of_unlike_sites_e": {"Fe1": -0.26, "Fe2": -0.14}, "mean_basin_volumes_Å3": {"Er": 14.8, "Fe": 13.2, "B": 9.6}}, "ground_state": {"method": "r²SCAN", "program": "our DFT code", "energy_above_hull_meV_per_atom": 19, "magnetic_order_without_4f_moments": "ferromagnetic"}, "run_times": {"this_property": ["Our DFT code, r²SCAN single point with Bader charges (12 atoms, 700 k-points, spin-polarised): 29 s on 16 vCPUs (AMD EPYC)."]}}